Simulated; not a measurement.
{"formula": "CaPu2Br6", "space_group": "C2/m", "property": "magnetic ordering temperature, exchange couplings and magnons", "method": {"name": "r²SCAN+rVV10 fit to collinear orders' energies, with a classical Monte Carlo", "program": "The DFT code and UppASD 6.0.2", "known_error": "Our tests had too few crystals with such spins to give its error."}, "notes": ["These values belong to the calculated collinear order, which may well not be the real one, and another order would have others.", "The couplings are from the energies of collinear orders, with the relaxed crystal held. 16 runs were made, in cells of up to 18 atoms. The k-meshes have 36 to 80 points.", "The Curie–Weiss temperature is much rougher than an ordering temperature, and can have the wrong sign where couplings compete.", "With the same couplings, quantum spins S would have mean-field and Curie–Weiss temperatures (S + 1)/S times as large as these classical ones.", "The remaining notes are on the crystal's structure and ground state.", "A partly filled 5f shell has several states in r²SCAN, and a calculation can end in one that is up to 0.1 eV per atom above the lowest, with another gap and another ranking of the magnetic orders. In our tests, r²SCAN put plutonium's dihalides, Pu₂Cl₅ and Pu₂Br₅ 50 to 150 meV per atom below mixtures of the metal and the trihalide. That is doubtful, since a study of the phase diagram of Pu and PuCl₃ found no lower chloride (Los Alamos report LADC-5728).", "r²SCAN puts the filled 5f levels of plutonium too high and the empty ones too low, so the real gap may be much wider than r²SCAN's, as it was by 1.5 to 2 eV in our tests of three dioxides.", "With spin–orbit coupling a gap in r²SCAN+rVV10 is usually too narrow, so it needn't be nearer the real one than the gap without.", "r²SCAN+rVV10 can choose the wrong magnetic order, or give one to a crystal that really has none."], "caution": "Some of these results are doubtful; see the notes after them.", "values": {"curie_temperature_K": null}, "structure": {"cell": {"a": 17.324, "b": 4.303, "c": 7.735, "beta": 89.36}, "sites": [["Ca", "2a", 0, 0, 0], ["Pu", "4i", 0.3047, 0, 0.7261], ["Br", "4i", 0.1663, 0, -0.0047], ["Br", "4i", 0.1558, 0, 0.526], ["Br", "4i", 0.4831, 0, 0.7537]], "relaxed_in": "r²SCAN+rVV10", "starting_structure": "a calculated one from the Alexandria database"}, "ground_state": {"method": "r²SCAN+rVV10", "program": "dft", "energy_above_hull_meV_per_atom": 12, "magnetic_order": "ferromagnetic", "kind_of_order_is_decided_in_this_method": false}, "notes_on_the_results": {"notes": ["Because of the f moments of Pu, none of the figures below is given as a value.", "They are fitted to E = −Σ J e·e over pairs of unit vectors, so a positive J favours parallel spins. There are 7 couplings, out to 8.7 Å, which take in those of longer bonds. Of the couplings, 1 is too small to tell from none, and taken as none. The fit has no separate term for 3 bonds within that reach, the shortest at 7.59 Å, so their couplings are either missing or taken in by others. The model lacks a coupling between spins two steps apart along a row of neighbours, at 8.6 Å, which no order in a merely doubled cell can show. The fit misses the energies by 0.18 meV per spin, where those energies span 45 meV per spin. The spins are Pu 6.0 μB, by the orders' net moments. Spin–orbit coupling is left out, and the functional describes the f moments of Pu badly, so what follows may be far from the truth.", "The chief couplings in meV, each with the first atom's number of such neighbours: Pu–Pu +16.3 (2 at 4.30 Å), +8.5 (2 at 4.54 Å), +2.0 (2 at 5.10 Å), +0.28 (1 at 7.58 Å), +0.6 (2 at 7.73 Å), +0.24 (1 at 8.02 Å).", "All of one atom's couplings add up to: Pu +55.4 meV.", "In the model this order is stable against every small turn, so no spiral, canting or other order lies lower. But the coupling that the model lacks, two steps along a row, can turn such an order into a spiral, and usually lowers the ordering temperature. So a spiral isn't ruled out for the crystal.", "In a classical Monte Carlo (UppASD) it orders at 106 K, against 214 K in mean field. In one direction its order has next to no stiffness, since its layers or chains are hardly coupled or since couplings cancel, and a lone layer or chain of such spins never quite orders. So the Monte Carlo's figure is only an estimate: the temperature at which the order spreads across the finite sample that was simulated, or across one of its layers. Whether and where the real crystal orders would depend on its anisotropy and on quantum fluctuations, which are left out. The Curie–Weiss temperature is +214 K for these classical spins.", "Magnons, by UppASD's linear spin-wave theory without anisotropy: their band is 30 meV wide, and the stiffness D of ħω = Dq² is 32 meV Å², the geometric mean of three principal values that run from 6.3 to 120. That is an exchange stiffness A of 0.54 pJ/m.", "The remaining notes are on the crystal's structure and ground state.", "The crystal's relaxation moved far from the starting structure.", "The crystal's strongest bonds, judged by their lengths, formed layers before its relaxation, and now form a three-dimensional network.", "The ground state's moments on plutonium are the spins alone, without the orbital moments that spin–orbit coupling brings. The real moments on plutonium, and their order, may be quite different, or they may vanish.", "The magnetic order is undecided, since the lowest states are too close to rank with confidence.", "The gap depends on the order: in r²SCAN+rVV10 and on the same k-points, another state, with opposed spins and no net moment, has a gap that is 0.05 eV wider."]}, "run_times": {"this_property": ["r²SCAN+rVV10 single point, 16 runs (spin-polarised): from 28 s to 3.9 min (both of those: 18 atoms, 48 k-points) on 16 vCPUs, summing to 24 min.", "UppASD, classical Heisenberg Monte Carlo temperature scan with the model's ground state and spin waves (2 spins and 10 couplings per cell, supercells of some thousands of spins): 20 s on 16 vCPUs (AMD EPYC).", "Together these used 6.4 vCPU-hours."]}}